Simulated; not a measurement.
{"series": "Guests put into the same voids of amorphous Ni₅₀Zr₅₀, in which only the guest changes", "guest": "Sb", "host": "amorphous Ni₅₀Zr₅₀", "what": "One extra Sb atom, put in turn into each cell's roomiest void and the roomiest that lies 4.5 Å or more from that, and the lowest way that was found out of the place in which it comes to rest. That can be the site of a host atom, which it has pushed away. These are single hops, often uphill or with neighbours moving too, and not a path across the film.", "method": "Plane-wave PAW DFT in our DFT code, in neutral cells at the host's own lattice, with a Gaussian smearing of 0.1 eV and no vibrational terms. r²SCAN relaxed the atoms to about 0.025 eV/Å, and ran climbing-image elastic bands to 0.06, at the one k-point (¼, ¼, ¼) and without the program's default test that a top has only one unstable direction. Its energies are single points with a search for lower electronic states, on a shifted 2×2×2 mesh, with a smooth cutoff centred on 510 eV, and are extrapolated to no smearing. PBEsol and RPBE have the same structures, scaled to the host's volume in that functional, with no relaxation or search of their own, so a very low barrier can come out negative. They start from r²SCAN's state, or for a foreign guest from V to Ni afresh, with a moment on it.", "search": "The learned potential PET-MAD-S 1.6 let the guest fall, up to six times, to any lower state that it found within 2 Å or behind a barrier under 0.3 eV. It then pulled it in up to 16 directions until it rested in a well 2 Å or more away, and relaxed up to six of those paths. r²SCAN ran up to four of the lowest. From r²SCAN's start, another learned potential then made bands to up to 32 points around the guest, and r²SCAN ran up to three of the lowest. Where r²SCAN met a lower start, both searches proposed again from there, for up to six rounds in all. r²SCAN's lowest band from the last start that moves the guest 1.8 Å or more is given, with any that ends in a well preferred. In 1 of the voids a like guest's result pointed to a much lower path or site, so its path, or its whole structure with this guest in its place, was tried too, with more rounds from any lower start. ", "definitions": "The solution energy is the cell's with the guest, less the host's and that of an atom of the guest's element. Where the host relaxed to a lower state once the guest was taken out, that state is the reference (host_settled_by_eV). The barrier is the path's top over its start, and the top over the element is the sum of those two. Any settling of the glass along the path counts in its top and end. An element's reference is its crystal, relaxed in each functional: rhombohedral Sb. A rate is (kT/h) exp(−barrier/kT), with that prefactor assumed, for a guest that is already at the start. It ignores the hop back, and so is no rate of diffusion. Neighbours lie within 0.45 Å of the sum of the two covalent radii. Charges and volumes are Bader's, and are null where the program warned of unstable basins at or beside the guest, and for Be, whose charges proved erratic. Moments are Hirshfeld's, and in a host that is otherwise no magnet a small one on the cell alone may be an artefact. atoms_near lists those within 3.6 Å of the guest, by their x, y and z from it in Å. band is at the one k-point, and gives each image's distance of the guest from its start in Å, and its energy in eV. Of the other bands, an unfinished one was usually stopped as too high, so its top is no saddle, and one to no well ends under 0.05 eV below its top. band's_warnings are the program's own codes. estimated_change_at_a_relaxed_volume_eV comes from the pressures and the bulk modulus, and isn't included in any value.", "lab_check": "This missed its check. In 16 scored cases in glasses of metals alone, the main method's mean barrier was on average 48% from the measured activation energy of diffusion (Hahn et al., 1987; Dörner and Mehrer, 1991; Sharma et al., 1994; Faupel et al., 2003; Rigoni et al., 2024), and too low in all, where our mark was 20%. So these single hops' barriers and rates shouldn't be taken for those of long-range diffusion. Changes between guests in one glass were off by a mean of 0.18 eV, or 65% of their measured size, and 8 of the 8 over 0.3 eV had the right sign. Ag's mean barrier in CuZr was 32% over a doubtful measurement that we had set aside beforehand. No solution energy was checked.", "known_errors": "Sites differ, so in nitrides and carbides a case's mean solution energy has a standard error of about 0.24 eV (34% of its typical size), and its mean barrier one of 0.23 eV (18%). In other hosts those are 0.16 eV (26%) and 0.18 eV (16%). A missed path leaves a barrier too high, and a missed site leaves a solution energy too high and usually its barrier too low. A settling of the glass that no run exposed counts as binding, and leaves a solution energy too low. The later rounds of the search lowered the first round's top by over 0.1 eV in 161 of 791 voids. In 5% of hops the motion across the top is chiefly the host's, so the barrier of the guest's own step may differ. In 15 cases, a search twice as hard from another seed moved 90 solution energies by a mean of 0.24 eV (31% of their mean size): 22 down and 14 up by over 0.1 eV, and at worst by 2.0. It moved 88 barriers by a mean of 0.29 eV (22% of their mean size): 22 down and 24 up by over 0.1 eV, and at worst by 2.5. It moved those 15 cases' mean barriers by a mean of 0.16 eV (12% of their mean size). Going from the one k-point to the mesh moved 1309 barriers of voids and vacancies by a mean of 0.05 eV (5% of their mean size), and a 3×3×3 mesh then moved 16 voids' barriers by a mean of 0.02 eV (1% of their mean size). VASP's r²SCAN, on the same structures, differed from 23 barriers by a mean of 0.005 eV (0.5% of their mean size). The test of a top's order left 13 voids' barriers unchanged, 12 of them in metallic glasses. Three more, in trial cells of nitrides, gave no comparison, as the repeat found a lower start. No larger cell was tried.", "the_host": {"cells": "3 periodic cells with no surface, chosen from four or five for a low energy and no strong Bragg peak, though so small a cell can be partly ordered or demixed. Learned potentials quenched them from the melt (NEP89, under 1 GPa, at about 1, 20 and 30 K/ps). The learned PET-MAD-S 1.6 annealed each briefly and kept whichever of 380 or more local disturbances, swaps of unlike atoms among them, lowered it, and r²SCAN relaxed it to about zero stress. Such a glass can still settle further, and a deposited film can be more porous, less pure or crystalline.", "atoms_in_a_cell": {"Ni": 50, "Zr": 50}, "in_r²SCAN_without_spin": {"density_g_cm3": 7.52, "one_cell's_rough_bulk_modulus_GPa": 140, "states_at_the_Fermi_level_per_eV_and_atom": 0.84, "mean_Bader_charges_e": {"Ni": -1.28, "Zr": 1.28}}}, "over_the_voids": {"solution_energy_eV": {"count": 6, "mean": {"r²SCAN": -0.66, "PBEsol": -0.63, "RPBE": -0.43}, "r²SCAN's_range": [-1.01, -0.23], "r²SCAN's_standard_error": 0.14, "methods'_agreement_beyond_0.05_eV": {"on_each_member's_sign": {"agree": 6, "disagree": 0}, "on_each_pair's_order": {"agree": 13, "disagree": 0, "too_close_to_tell": 2}}}, "barrier_eV": {"count": 6, "mean": {"r²SCAN": 0.87, "PBEsol": 0.9, "RPBE": 0.85}, "r²SCAN's_range": [0.36, 1.27], "r²SCAN's_standard_error": 0.15, "methods'_agreement_beyond_0.05_eV": {"on_each_member's_sign": {"agree": 6, "disagree": 0}, "on_each_pair's_order": {"agree": 14, "disagree": 0, "too_close_to_tell": 1}}}, "top_over_the_element_eV": {"count": 6, "mean": {"r²SCAN": 0.2, "PBEsol": 0.27, "RPBE": 0.42}, "r²SCAN's_range": [-0.12, 0.66], "r²SCAN's_standard_error": 0.11, "methods'_agreement_beyond_0.05_eV": {"on_each_member's_sign": {"agree": 3, "disagree": 1, "too_close_to_tell": 2}, "on_each_pair's_order": {"agree": 13, "disagree": 0, "too_close_to_tell": 2}}}}, "voids": [{"cell": 1, "solution_energy_eV": {"r²SCAN": -0.91, "PBEsol": -0.86, "RPBE": -0.65}, "barrier_eV": {"r²SCAN": 0.79, "PBEsol": 0.77, "RPBE": 0.75}, "top_over_the_element_eV": {"r²SCAN": -0.12, "PBEsol": -0.09, "RPBE": 0.1}, "end_over_start_eV": {"r²SCAN": 0.53, "PBEsol": 0.57, "RPBE": 0.49}, "log10_of_the_hop's_rate_per_s": {"100 °C": {"r²SCAN": 2.2, "PBEsol": 2.5, "RPBE": 2.7, "spread": 0.5}, "400 °C": {"r²SCAN": 7.2, "PBEsol": 7.4, "RPBE": 7.5, "spread": 0.3}}, "in_r²SCAN": {"start's_distance_from_the_void_Å": 1.1, "at_the_start": {"neighbours": {"Ni": {"count": 4, "shortest_Å": 2.43, "mean_Å": 2.6}, "Zr": {"count": 8, "shortest_Å": 2.91, "mean_Å": 3.22}}, "charge_e": -0.67, "volume_Å³": 23.8, "moment_μB": 0.0, "atoms_near": "Ni -2.17 -0.53 0.96; Ni 2.14 0.06 -1.27; Ni -0.81 -2.60 -0.21; Ni -2.20 1.23 -1.07; Zr 1.69 0.13 2.37; Zr -0.21 0.66 -2.97; Zr -0.23 3.08 -0.69; Zr 2.21 -2.24 0.47; Zr 1.01 -2.24 -2.17; Ni -0.91 0.03 3.17; Ni 0.36 2.60 2.01; Zr -2.58 -1.43 -1.56; Zr -2.22 1.83 1.77; Zr -0.49 -2.55 2.30"}, "host_atoms_displaced_over_1_Å_at_the_start": {"Zr": 1}, "rise_in_the_cell's_pressure_on_insertion_GPa": 1.92, "estimated_change_at_a_relaxed_volume_eV": {"solution_energy": -0.13, "barrier": 0.0}, "at_the_top": {"neighbours": {"Ni": {"count": 5, "shortest_Å": 2.44, "mean_Å": 2.68}, "Zr": {"count": 6, "shortest_Å": 2.86, "mean_Å": 3.12}}, "charge_e": -0.6, "volume_Å³": 23.4, "moment_μB": 0.0, "atoms_near": "Ni 1.25 -1.63 -1.30; Ni -1.06 1.53 -1.77; Ni 0.42 0.42 2.52; Ni -0.41 -2.76 -0.03; Zr -1.08 2.32 1.27; Zr -1.37 -1.29 -2.23; Ni -2.52 -1.68 0.04; Zr 2.73 0.51 1.27; Ni 2.76 0.34 -1.35; Zr 1.06 -2.38 1.89; Zr -1.95 -0.71 2.50; Zr 1.03 3.03 -1.10"}, "moving_most_across_the_top": "Ni, 2.4 Å from the guest", "at_the_end": {"neighbours": {"Ni": {"count": 5, "shortest_Å": 2.57, "mean_Å": 2.61}, "Zr": {"count": 7, "shortest_Å": 2.83, "mean_Å": 3.16}}, "charge_e": -0.7, "volume_Å³": 23.5, "moment_μB": 0.0}, "jump_Å": 2.14, "neighbours_left_behind": 4, "other_atoms_that_moved_over_1_Å": ["Ni 2.6", "Ni 1.4", "Ni 1.4", "Ni 1.1"], "band": [[0.0, 0.0], [0.1, 0.19], [0.5, 0.44], [0.7, 0.4], [0.9, 0.69], [1.2, 0.78], [1.5, 0.82], [1.9, 0.72], [2.1, 0.66], [2.1, 0.63], [2.1, 0.52]], "other_bands'_tops_eV": ["1.28", "1.30", "1.28 (unfinished)", "1.50 (unfinished)", "1.50 (unfinished)", "1.70 (unfinished)"], "moved_with_spin": false, "rise_in_the_cell's_pressure_from_start_to_top_GPa": 0.02}}, {"cell": 1, "solution_energy_eV": {"r²SCAN": -0.23, "PBEsol": -0.16, "RPBE": -0.09}, "barrier_eV": {"r²SCAN": 0.36, "PBEsol": 0.19, "RPBE": 0.32}, "top_over_the_element_eV": {"r²SCAN": 0.14, "PBEsol": 0.02, "RPBE": 0.23}, "end_over_start_eV": {"r²SCAN": -0.29, "PBEsol": -0.35, "RPBE": -0.27}, "log10_of_the_hop's_rate_per_s": {"100 °C": {"r²SCAN": 8.0, "PBEsol": 10.4, "RPBE": 8.6, "spread": 2.4}, "400 °C": {"r²SCAN": 10.4, "PBEsol": 11.7, "RPBE": 10.8, "spread": 1.3}}, "in_r²SCAN": {"start's_distance_from_the_void_Å": 1.2, "at_the_start": {"neighbours": {"Ni": {"count": 5, "shortest_Å": 2.51, "mean_Å": 2.69}, "Zr": {"count": 7, "shortest_Å": 2.77, "mean_Å": 3.09}}, "charge_e": -0.74, "volume_Å³": 23.1, "moment_μB": 0.0, "atoms_near": "Ni 1.50 1.98 0.39; Ni -0.30 -1.73 -1.91; Ni 0.58 0.70 2.44; Ni 1.46 -2.25 -0.21; Zr -2.69 -0.64 0.20; Zr 2.19 0.01 -1.81; Zr 0.18 -2.01 2.19; Ni -2.37 1.76 -0.73; Zr -0.09 2.57 -1.66; Zr -0.92 2.75 1.47; Zr 2.95 -0.30 1.54; Zr -1.59 0.51 -2.92"}, "host_atoms_displaced_over_1_Å_at_the_start": {"Ni": 1, "Zr": 1}, "rise_in_the_cell's_pressure_on_insertion_GPa": 2.29, "estimated_change_at_a_relaxed_volume_eV": {"solution_energy": -0.19, "barrier": 0.04}, "at_the_top": {"neighbours": {"Ni": {"count": 4, "shortest_Å": 2.4, "mean_Å": 2.67}, "Zr": {"count": 7, "shortest_Å": 2.83, "mean_Å": 3.15}}, "charge_e": -0.72, "volume_Å³": 24.2, "moment_μB": 0.0, "atoms_near": "Ni 1.92 -1.43 0.22; Ni -0.82 0.86 -2.15; Ni 0.43 1.44 2.32; Zr -2.31 1.24 1.05; Zr 2.23 1.18 -1.39; Zr 0.25 -1.18 2.68; Ni -1.83 -2.18 1.08; Zr -2.61 -1.11 -1.30; Zr 0.03 -3.21 -0.36; Ni 1.51 2.91 0.68; Zr -0.26 3.33 -1.10; Zr 2.93 0.65 1.88"}, "moving_most_across_the_top": "the guest", "at_the_end": {"neighbours": {"Ni": {"count": 3, "shortest_Å": 2.45, "mean_Å": 2.6}, "Zr": {"count": 7, "shortest_Å": 2.81, "mean_Å": 3.02}}, "charge_e": -1.12, "volume_Å³": 25.5, "moment_μB": 0.0}, "jump_Å": 2.22, "neighbours_left_behind": 7, "other_atoms_that_moved_over_1_Å": ["Ni 2.2", "Zr 1.9", "Ni 1.4", "Zr 1.3", "Ni 1.2", "Ni 1.1"], "band": [[0.0, 0.0], [0.1, -0.04], [0.2, 0.03], [0.3, 0.18], [0.4, 0.08], [0.3, 0.05], [0.5, 0.2], [1.1, 0.35], [1.8, 0.07], [2.1, -0.24], [2.2, -0.28]], "band's_warnings": ["neb_end_point"], "other_bands'_tops_eV": ["0.55", "1.40", "1.20 (unfinished)", "1.40 (unfinished)"], "moved_with_spin": false, "rise_in_the_cell's_pressure_from_start_to_top_GPa": -0.23}}, {"cell": 2, "took_the_site_of_a_host_atom": "Ni", "solution_energy_eV": {"r²SCAN": -0.94, "PBEsol": -0.92, "RPBE": -0.68}, "barrier_eV": {"r²SCAN": 1.24, "PBEsol": 1.4, "RPBE": 1.16}, "top_over_the_element_eV": {"r²SCAN": 0.29, "PBEsol": 0.48, "RPBE": 0.48}, "end_over_start_eV": {"r²SCAN": 0.93, "PBEsol": 1.06, "RPBE": 0.91}, "log10_of_the_hop's_rate_per_s": {"100 °C": {"r²SCAN": -3.8, "PBEsol": -6.0, "RPBE": -2.7, "spread": 3.3}, "400 °C": {"r²SCAN": 3.9, "PBEsol": 2.7, "RPBE": 4.5, "spread": 1.8}}, "in_r²SCAN": {"start's_distance_from_the_void_Å": 1.6, "at_the_start": {"neighbours": {"Ni": {"count": 3, "shortest_Å": 2.49, "mean_Å": 2.61}, "Zr": {"count": 8, "shortest_Å": 2.87, "mean_Å": 3.08}}, "charge_e": -0.94, "volume_Å³": 24.5, "moment_μB": 0.0, "atoms_near": "Ni 2.05 -0.99 1.02; Ni 1.25 1.65 -1.68; Ni 0.21 2.54 0.77; Zr -1.45 2.10 -1.32; Zr -2.47 -0.02 1.48; Zr 2.38 -0.68 -1.49; Zr 0.25 -2.97 0.21; Zr 0.14 1.13 2.95; Zr -2.50 -1.12 -1.58; Ni 0.36 -1.63 2.71; Zr -0.14 -0.15 -3.32; Zr 2.82 1.65 0.72; Ni -0.25 -2.62 -2.40"}, "host_atoms_displaced_over_1_Å_at_the_start": {"Ni": 1}, "rise_in_the_cell's_pressure_on_insertion_GPa": 1.8, "estimated_change_at_a_relaxed_volume_eV": {"solution_energy": -0.12, "barrier": -0.09}, "at_the_top": {"neighbours": {"Ni": {"count": 4, "shortest_Å": 2.41, "mean_Å": 2.65}, "Zr": {"count": 7, "shortest_Å": 2.79, "mean_Å": 3.09}}, "charge_e": null, "moment_μB": 0.0, "atoms_near": "Ni -1.08 -2.16 -0.01; Ni 1.71 -0.58 1.78; Ni 2.52 0.45 -0.37; Zr -2.24 1.65 -0.19; Zr 1.51 -2.04 -1.33; Zr 0.81 2.28 1.61; Zr 0.57 2.33 -1.77; Ni -2.52 -0.24 1.73; Zr -0.43 -0.40 3.22; Zr -1.37 -0.10 -2.97; Zr 0.64 -3.05 1.65"}, "moving_most_across_the_top": "Ni, 2.4 Å from the guest", "at_the_end": {"neighbours": {"Ni": {"count": 4, "shortest_Å": 2.49, "mean_Å": 2.65}, "Zr": {"count": 8, "shortest_Å": 2.82, "mean_Å": 3.11}}, "charge_e": -0.94, "volume_Å³": 24.7, "moment_μB": 0.0}, "jump_Å": 2.47, "neighbours_left_behind": 5, "other_atoms_that_moved_over_1_Å": ["Zr 1.7", "Ni 1.5", "Ni 1.2", "Ni 1.2", "Zr 1.1", "Ni 1.1", "Ni 1.1"], "band": [[0.0, 0.0], [0.3, 0.17], [0.7, 0.59], [1.0, 0.6], [1.2, 0.58], [1.4, 0.75], [1.7, 0.97], [2.0, 1.17], [2.3, 1.0], [2.4, 0.93], [2.5, 0.8]], "other_bands'_tops_eV": ["1.84", "2.23", "1.66 (to no well)"], "proposed_paths_that_gave_no_band": 2, "moved_with_spin": false, "rise_in_the_cell's_pressure_from_start_to_top_GPa": 0.61}}, {"cell": 2, "solution_energy_eV": {"r²SCAN": -0.28, "PBEsol": -0.21, "RPBE": -0.06}, "barrier_eV": {"r²SCAN": 0.57, "PBEsol": 0.55, "RPBE": 0.48}, "top_over_the_element_eV": {"r²SCAN": 0.29, "PBEsol": 0.34, "RPBE": 0.42}, "end_over_start_eV": {"r²SCAN": 0.11, "PBEsol": 0.03, "RPBE": 0.0}, "log10_of_the_hop's_rate_per_s": {"100 °C": {"r²SCAN": 5.2, "PBEsol": 5.4, "RPBE": 6.4, "spread": 1.2}, "400 °C": {"r²SCAN": 8.9, "PBEsol": 9.0, "RPBE": 9.6, "spread": 0.7}}, "in_r²SCAN": {"start's_distance_from_the_void_Å": 0.9, "at_the_start": {"neighbours": {"Ni": {"count": 4, "shortest_Å": 2.51, "mean_Å": 2.69}, "Zr": {"count": 7, "shortest_Å": 2.81, "mean_Å": 2.99}}, "charge_e": -1.05, "volume_Å³": 24.6, "moment_μB": 0.0, "atoms_near": "Ni -2.29 -1.01 0.18; Ni -1.48 -0.17 -2.19; Ni 0.90 -0.41 2.54; Zr 0.08 2.49 -1.30; Zr 2.52 -1.26 0.33; Ni 2.44 1.35 -0.74; Zr -0.17 -2.38 -1.76; Zr -0.56 -2.34 1.74; Zr -1.82 0.73 2.25; Zr 1.42 2.14 1.73; Zr 1.63 0.13 -2.85"}, "host_atoms_displaced_over_1_Å_at_the_start": {"Ni": 2, "Zr": 1}, "rise_in_the_cell's_pressure_on_insertion_GPa": 2.07, "estimated_change_at_a_relaxed_volume_eV": {"solution_energy": -0.15, "barrier": -0.02}, "at_the_top": {"neighbours": {"Ni": {"count": 4, "shortest_Å": 2.48, "mean_Å": 2.67}, "Zr": {"count": 7, "shortest_Å": 2.77, "mean_Å": 2.99}}, "charge_e": -1.05, "volume_Å³": 24.7, "moment_μB": 0.0, "atoms_near": "Ni -2.47 0.23 -0.10; Ni 0.81 -0.30 2.50; Ni -1.46 0.04 -2.34; Zr 2.55 -1.07 0.27; Ni 2.21 1.51 -0.73; Zr -0.28 2.48 -1.22; Zr -0.66 -2.24 1.73; Zr -0.15 -2.19 -1.94; Zr -1.78 0.83 2.28; Zr 1.39 2.33 1.67; Zr 1.55 0.37 -2.96"}, "moving_most_across_the_top": "Ni, 2.5 Å from the guest", "at_the_end": {"neighbours": {"Ni": {"count": 3, "shortest_Å": 2.48, "mean_Å": 2.56}, "Zr": {"count": 6, "shortest_Å": 2.8, "mean_Å": 2.92}}, "charge_e": -1.02, "volume_Å³": 25.1, "moment_μB": 0.0}, "jump_Å": 2.21, "neighbours_left_behind": 5, "other_atoms_that_moved_over_1_Å": ["Ni 2.3", "Ni 1.5", "Ni 1.4", "Zr 1.4", "Zr 1.4", "Zr 1.3", "Ni 1.1", "Zr 1.1"], "band": [[0.0, 0.0], [0.0, 0.05], [0.1, 0.22], [0.2, 0.55], [0.4, 0.53], [0.8, 0.52], [1.0, 0.51], [1.1, 0.48], [1.4, 0.38], [1.8, 0.24], [2.2, 0.01]], "other_bands'_tops_eV": ["0.62", "1.04", "1.11", "1.11", "1.11", "1.11", "1.22 (unfinished)"], "moved_with_spin": false, "rise_in_the_cell's_pressure_from_start_to_top_GPa": 0.13}}, {"cell": 3, "took_the_site_of_a_host_atom": "Ni", "solution_energy_eV": {"r²SCAN": -0.61, "PBEsol": -0.61, "RPBE": -0.36}, "barrier_eV": {"r²SCAN": 1.27, "PBEsol": 1.45, "RPBE": 1.46}, "top_over_the_element_eV": {"r²SCAN": 0.66, "PBEsol": 0.83, "RPBE": 1.09}, "end_over_start_eV": {"r²SCAN": 0.86, "PBEsol": 0.8, "RPBE": 0.83}, "log10_of_the_hop's_rate_per_s": {"100 °C": {"r²SCAN": -4.3, "PBEsol": -6.6, "RPBE": -6.8, "spread": 2.5}, "400 °C": {"r²SCAN": 3.6, "PBEsol": 2.3, "RPBE": 2.3, "spread": 1.3}}, "in_r²SCAN": {"start's_distance_from_the_void_Å": 1.6, "at_the_start": {"neighbours": {"Ni": {"count": 3, "shortest_Å": 2.52, "mean_Å": 2.67}, "Zr": {"count": 8, "shortest_Å": 2.87, "mean_Å": 3.07}}, "charge_e": -1.14, "volume_Å³": 26.3, "moment_μB": 0.0, "atoms_near": "Ni 0.87 0.86 -2.20; Ni -0.95 -2.23 -1.09; Ni -1.56 1.99 1.27; Zr 0.99 -2.51 0.99; Zr 1.27 2.42 1.10; Zr -2.73 -0.97 0.59; Zr -1.28 2.42 -1.27; Zr -0.77 0.23 2.93; Zr 1.37 -1.67 -2.31; Zr -1.82 -0.24 -2.64; Zr 3.19 0.50 -0.97"}, "host_atoms_displaced_over_1_Å_at_the_start": {"Ni": 2}, "rise_in_the_cell's_pressure_on_insertion_GPa": 2.06, "estimated_change_at_a_relaxed_volume_eV": {"solution_energy": -0.15, "barrier": -0.09}, "at_the_top": {"neighbours": {"Ni": {"count": 2, "shortest_Å": 2.56, "mean_Å": 2.61}, "Zr": {"count": 8, "shortest_Å": 2.89, "mean_Å": 3.09}}, "charge_e": -1.19, "volume_Å³": 27.7, "moment_μB": 0.0, "atoms_near": "Ni -0.02 1.12 -2.30; Ni -1.34 -1.18 -1.97; Zr 1.59 -2.17 1.05; Zr -1.26 0.87 2.53; Zr -2.93 0.19 -0.36; Zr 0.51 2.88 0.67; Zr 1.14 -1.31 -2.53; Zr 2.69 1.08 -1.22; Zr 2.21 0.55 2.24; Zr -1.89 -2.95 0.26; Ni -2.17 2.67 0.87"}, "moving_most_across_the_top": "Zr, 2.9 Å from the guest", "at_the_end": {"neighbours": {"Ni": {"count": 3, "shortest_Å": 2.6, "mean_Å": 2.66}, "Zr": {"count": 7, "shortest_Å": 2.99, "mean_Å": 3.12}}, "charge_e": -1.01, "volume_Å³": 27.8, "moment_μB": 0.0}, "jump_Å": 2.19, "neighbours_left_behind": 6, "other_atoms_that_moved_over_1_Å": ["Zr 2.3", "Ni 2.1", "Zr 1.3", "Zr 1.2", "Ni 1.1", "Ni 1.0"], "band": [[0.0, 0.0], [0.2, 0.3], [0.3, 0.73], [0.4, 0.72], [0.6, 1.12], [1.0, 1.24], [1.2, 1.14], [1.4, 0.98], [1.9, 0.78], [2.0, 0.84], [2.2, 0.74]], "other_bands'_tops_eV": ["1.51 (unfinished)", "1.68 (unfinished)", "1.94 (unfinished)", "2.24 (unfinished)"], "moved_with_spin": false, "rise_in_the_cell's_pressure_from_start_to_top_GPa": 0.55}}, {"cell": 3, "took_the_site_of_a_host_atom": "Zr", "solution_energy_eV": {"r²SCAN": -1.01, "PBEsol": -1.02, "RPBE": -0.74}, "barrier_eV": {"r²SCAN": 0.97, "PBEsol": 1.04, "RPBE": 0.94}, "top_over_the_element_eV": {"r²SCAN": -0.04, "PBEsol": 0.02, "RPBE": 0.2}, "end_over_start_eV": {"r²SCAN": 0.78, "PBEsol": 0.87, "RPBE": 0.82}, "log10_of_the_hop's_rate_per_s": {"100 °C": {"r²SCAN": -0.2, "PBEsol": -1.1, "RPBE": 0.2, "spread": 1.3}, "400 °C": {"r²SCAN": 5.9, "PBEsol": 5.4, "RPBE": 6.1, "spread": 0.7}}, "in_r²SCAN": {"start's_distance_from_the_void_Å": 1.7, "at_the_start": {"neighbours": {"Ni": {"count": 3, "shortest_Å": 2.57, "mean_Å": 2.75}, "Zr": {"count": 8, "shortest_Å": 2.99, "mean_Å": 3.11}}, "charge_e": -0.93, "volume_Å³": 25.3, "moment_μB": 0.0, "atoms_near": "Ni -0.46 2.50 0.37; Ni 1.25 1.26 2.04; Ni -2.61 -0.66 -1.29; Zr -1.14 1.42 -2.37; Zr -1.43 -2.51 0.80; Zr 2.96 -0.64 0.34; Zr 1.80 0.32 -2.45; Zr 0.49 -1.11 2.81; Zr -2.93 1.03 0.55; Ni 1.19 -2.88 0.72; Ni 1.64 -2.33 -1.57; Zr -0.58 -1.79 -2.68; Zr 2.32 2.33 -0.09; Ni -2.11 -0.36 2.57"}, "host_atoms_displaced_over_1_Å_at_the_start": {"Ni": 3, "Zr": 3}, "rise_in_the_cell's_pressure_on_insertion_GPa": 2.02, "estimated_change_at_a_relaxed_volume_eV": {"solution_energy": -0.15, "barrier": -0.08}, "at_the_top": {"neighbours": {"Ni": {"count": 3, "shortest_Å": 2.6, "mean_Å": 2.78}, "Zr": {"count": 8, "shortest_Å": 2.98, "mean_Å": 3.06}}, "charge_e": -1.16, "volume_Å³": 26.6, "moment_μB": 0.0, "atoms_near": "Ni 1.52 -0.66 2.01; Ni -1.90 1.38 1.31; Zr -1.25 -0.41 -2.67; Zr 2.83 0.92 -0.18; Zr 0.33 2.41 -1.76; Zr -0.63 -2.93 -0.23; Zr 0.95 2.00 2.06; Ni -2.33 1.57 -1.15; Zr -2.99 -0.83 0.39; Zr -0.89 -0.19 3.03; Zr 1.68 -1.30 -2.41"}, "moving_most_across_the_top": "Ni, 2.7 Å from the guest", "at_the_end": {"neighbours": {"Ni": {"count": 3, "shortest_Å": 2.66, "mean_Å": 2.71}, "Zr": {"count": 8, "shortest_Å": 2.94, "mean_Å": 3.06}}, "charge_e": -1.2, "volume_Å³": 26.7, "moment_μB": 0.0}, "jump_Å": 2.17, "neighbours_left_behind": 5, "other_atoms_that_moved_over_1_Å": ["Ni 2.6", "Zr 1.9", "Ni 1.8", "Zr 1.1", "Ni 1.1"], "band": [[0.0, 0.0], [0.1, 0.1], [0.1, 0.27], [0.4, 0.52], [0.7, 0.85], [1.0, 0.89], [1.2, 0.86], [1.4, 0.88], [1.7, 0.97], [2.0, 0.89], [2.2, 0.82]], "other_bands'_tops_eV": ["2.33 (unfinished)", "2.44 (unfinished)", "2.88 (unfinished)"], "moved_with_spin": false, "rise_in_the_cell's_pressure_from_start_to_top_GPa": 0.49}}], "run_times": ["a search for paths on the learned potential PET-MAD-S 1.6 (101 atoms): 4,010 s on 16 vCPUs (AMD EPYC).", "r²SCAN relaxations and elastic bands in our DFT code, for a guest in a void, 15 runs (101 atoms): 32 to 112 s each on one H100.", "searches for saddles and their ends with a learned potential, and not DFT, 6 runs (101 atoms): 85 to 153 s each on one shared H100.", "a search for paths on the learned potential PET-MAD-S 1.6 (101 atoms): 2,233 s on 4 vCPUs (AMD EPYC).", "searches for lower electronic states, and single points in r²SCAN, PBEsol and RPBE, in our DFT code, 6 runs (101 atoms): 110 to 143 s each on one H100.", "r²SCAN relaxation of an element's crystal in our DFT code (2 atoms): 18 s on 8 vCPUs (AMD EPYC).", "PBEsol relaxation of an element's crystal in our DFT code (2 atoms): 12 s on 8 vCPUs (AMD EPYC).", "RPBE relaxation of an element's crystal in our DFT code (2 atoms): 16 s on 8 vCPUs (AMD EPYC).", "searches for lower electronic states, and single points in r²SCAN, PBEsol and RPBE, in our DFT code, 3 runs (100 atoms): 38 to 57 s each on one H200."]}